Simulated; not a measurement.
{"formula": "SnTe", "space_group": "Fm-3m", "property": "a calculation that gave no result", "of": "the volume at which its energy is least, and the bulk modulus", "method": {"name": "AFQMC on the volume, starting from the crystal as relaxed in r²SCAN", "program": "Our DFT code; VASP 6.6.1", "in_general": "Auxiliary-field quantum Monte Carlo (AFQMC), without a constraint, in a supercell of up to 168 electrons, carried to the infinite crystal by Hartree–Fock and the random-phase approximation (RPA). It takes three volumes, without vibrations. For twelve simple crystals its volumes lay 0.9% above the measurements in Goldzak et al. (2022) on average, and r²SCAN's 1.2%. Its bulk moduli missed by 2% (at most 8%), and r²SCAN's by 3%. Our DFT code does the random walk, with harder atomic datasets than a ground state's, at their own cutoff. VASP gives Hartree–Fock and the RPA. Our own scripts choose the supercells, extrapolate in the basis and the k-mesh, and add the parts."}, "notes": ["Its times may leave out other runs that it had begun."], "structure": {"cell": {"a": 6.37}, "sites": [["Sn", "4a", 0, 0, 0], ["Te", "4b", 0.5, 0.5, 0.5]], "relaxed_in": "r²SCAN", "starting_structure": "a measured one from the Crystallography Open Database"}, "notes_on_the_results": {"notes": ["Starting from PBEsol's orbitals, Hartree–Fock gives it a gap of only 1.7 eV on one k-mesh, and this set-up takes the RPA on its orbitals only from a gap of 2 eV."]}, "run_times": {"this_calculation": ["Our DFT code, PBEsol ground state (2 atoms, 4×4×4 k-mesh): 1 s on 4 vCPUs (Intel Xeon).", "Our DFT code, r²SCAN relaxation in a fixed cell, 3 runs (2 atoms, 8×8×8 k-mesh, 1 step): 2 to 3 s each on 4 vCPUs (Intel Xeon), summing to 8 s."]}}